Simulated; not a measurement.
{"formula": "K2Mg(SeO3)2", "space_group": "R-3m", "property": "lattice thermal conductivity", "of": {"temperature_K": 600}, "method": {"name": "the phonons' Boltzmann equation with three-phonon, four-phonon and isotope scattering, and wave-like tunnelling between branches, on forces from r²SCAN", "program": "The DFT code, phono3py 4.13 and FourPhonon 1.3, with our own scripts for the force constants", "known_error": "In our tests near 300 K, some in PBEsol, crystals that were too anharmonic for this method or had imaginary modes came out at 0.3 to 4 times the measured value."}, "notes": ["The crystal is taken as perfectly ordered, and any mixing of its elements on one kind of site, as in a solid solution, would usually lower the conductivity, and greatly if their masses differ widely.", "Wavevectors q are in the reciprocal axes of the conventional cell.", "The remaining notes are on the crystal's structure and ground state.", "The gap in r²SCAN is typically 20 to 30% too narrow, by our tests."], "caution": "Some of these results are doubtful; see the notes after them.", "values": {"conductivity_W_per_m_K": null}, "structure": {"cell": {"a": 5.533, "c": 18.479}, "sites": [["K", "6c", 0, 0, 0.194], ["Mg", "3a", 0, 0, 0], ["Se", "6c", 0, 0, 0.3682], ["O", "18h", 0.1612, 0.8388, 0.5936]], "relaxed_in": "r²SCAN", "starting_structure": "a calculated one, made by putting other elements into a structure from the Materials Project or the Crystallography Open Database and relaxing it with the learned potential PET-OMat"}, "ground_state": {"method": "r²SCAN", "program": "dft", "energy_above_hull_meV_per_atom": 0, "magnetic_order": "none"}, "notes_on_the_results": {"notes": ["The conductivity isn't settled, since at 600 K the calculated widths of its phonons are on average 10.4% of their frequencies, and we trust this perturbation theory only up to 8%. Without four-phonon scattering, whose calculated rates are unsure once they are so high, the mean width would be 5.8%. The fitted force constants give no imaginary phonon.", "The solution itself came to 1.26 W/(m K), as a mean over directions. That and the figures below may be far off, and count as no values. In our tests, crystals that were too anharmonic mostly came out at 0.4 to 0.9 times their measured conductivities, but CuI at 4 times. The force constants were fitted to the forces in 92 randomly displaced supercells, with Born charges found by perturbation theory with r²SCAN.", "By direction, the solution came to 1.53 W/(m K) in the plane of a and b, and 0.71 along c.", "The heat capacity is 2.60 MJ/(m³ K). In displacements as large as classical thermal motion's, the cubic forces are 24% of the harmonic ones. The strongest bonds set that figure, which says little of a loosely held atom. Over all the modes, most of which carry little heat, the phonons' widths are on average 10.4% of their frequencies, and would be 5.8% without four-phonon scattering. Four-phonon collisions make 36% of the scattering of those that carry the heat.", "Half of the heat is carried by phonons below 75 cm⁻¹, and nine tenths below 324, in a spectrum that reaches 836 and whose widest gap runs from 542 to 731. Half is carried by free paths of over 2.0 nm, in modes that hold 1.7% of the heat capacity. Half is carried by phonons that are faster than 2.6 km/s, and half by those that live longer than 0.81 ps. These medians follow whichever modes still carry the heat, so more scattering can raise them. Those figures are of the mean over directions. In the worst one, half of the heat is carried by modes that hold 0.31% of the heat capacity, and the carriers' velocities have a median component that way of 2.5 km/s, and their lifetimes a median of 1.6 ps. In the best, those are 1.7%, 2.0 km/s and 0.67 ps.", "By frequency, in steps of 100 cm⁻¹ from zero, the shares of the heat are 61, 19, 6, 7, 1, 0, 0 and 4%, with 1% above 800. By branch, counted from the lowest at each wavevector, the first 6 carry 15, 22, 21, 3, 2 and 6%, and the other 27 together 32%.", "These are the 8 modes with the largest shares of the heat on this mesh of 729 wavevectors, each with its number of equivalent wavevectors, its frequency, speed and lifetime, and their joint share: branch 3 at q = (1/9, 0, 0), ×6, 47 cm⁻¹, 5.8 km/s, 3.4 ps, 6.0%; branch 3 at q = (1/9, 0, 1/3), ×6, 50 cm⁻¹, 5.4 km/s, 2.9 ps, 3.6%; branch 2 at q = (1/9, 0, 0), ×6, 27 cm⁻¹, 3.2 km/s, 6.3 ps, 3.5%; branch 2 at q = (0, 1/9, 1/3), ×6, 31 cm⁻¹, 3.7 km/s, 4.9 ps, 2.8%; branch 3 at q = (0, 1/9, 1/3), ×6, 49 cm⁻¹, 5.3 km/s, 2.1 ps, 2.5%; branch 2 at q = (1/9, 0, 1/3), ×6, 31 cm⁻¹, 3.7 km/s, 4.2 ps, 2.4%; branch 1 at q = (1/9, 0, 0), ×6, 16 cm⁻¹, 2.2 km/s, 8.4 ps, 2.2%; branch 1 at q = (1/9, 1/9, 1/3), ×12, 39 cm⁻¹, 3.3 km/s, 2.2 ps, 1.6%. The modes nearest Γ also stand for the longer waves that the mesh misses, so their shares, and those of the lowest frequencies, depend on the mesh. The four-phonon rates are sampled at random, so the lifetime and share of a mode that is scattered mostly that way can be far off.", "It would be 45% higher without four-phonon scattering, the same with one isotope of each element, and the same by relaxation times, which treat every collision as resisting the flow. Tunnelling between modes gives 39% of it, or 0.49 W/(m K), which is left out of the shares of the heat above. Our own correction for the longest sound waves, which phono3py's mesh samples poorly, gives 7% of the conductivity. In grains of 100 nm, whose walls scatter every phonon, it is 1.20 W/(m K), or 95% as much. That includes 0.49 W/(m K) of tunnelling, which was calculated again with the walls' scattering added to the modes' widths. Of the heat in those grains, tunnelling aside, half is carried below 83 cm⁻¹ and nine tenths below 326, and the lowest three branches carry 54%. With tunnelling, the conductivity within such a grain is 1.47 W/(m K) along a, 1.47 along b and 0.67 along c. Tunnelling isn't calculated again for the mean values without four-phonon scattering and with one isotope of each element, but is held at 0.49 W/(m K).", "By the fitted force constants, the lowest optical mode at Γ is 61 cm⁻¹, moving the atoms mostly perpendicular to c, with 100% of its kinetic energy on O; and the lowest mode of the waves that double the cell, at q = (0, 0, 3/2), is 44 cm⁻¹, moving the atoms mostly perpendicular to c, with 55% of its kinetic energy on Se and 35% on O. A mode can be low because its atoms are heavy, so these shares needn't show which atom is held most loosely.", "At 600 K its phonons are strongly damped. Heat then also shifts their frequencies, which is left out, and can change the value by a third or more.", "A separate calculation of its harmonic spectrum, by frozen waves, found no imaginary mode at its own wavevectors."]}, "run_times": {"this_property": ["Drawing of randomly displaced supercells: 1 s on 4 vCPUs (AMD EPYC).", "r²SCAN single point, 62 runs: from 12 s (33 atoms, 6 k-points) to 46 s (44 atoms, 2×2×2 k-mesh) on 4 vCPUs (Intel Xeon), summing to 26 min.", "r²SCAN single point, 34 runs (55 atoms): from 5 s to 22 s (both of those: 6 k-points) on 16 vCPUs, summing to 6.7 min.", "r²SCAN DFPT permittivity and Born charges with their ground state (11 atoms, 4×4×4 k-mesh, further k-points of its own for the field's response): 8 s on 16 vCPUs (Intel Xeon).", "phono3py and FourPhonon, phonon Boltzmann transport with three-phonon scattering and randomly sampled four-phonon processes, after a fit of force constants to given forces (11 atoms, 729 three-phonon q-points): 3.0 min on 16 vCPUs (AMD EPYC).", "Together these used 4.4 vCPU-hours."]}}